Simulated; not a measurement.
{"formula": "Cu2CdGeTe3S", "space_group": "Cm", "property": "electronic permittivity and Born charges", "method": {"name": "HSE06 perturbation theory, with the ions held, on the structure from r²SCAN+rVV10", "program": "dft", "known_error": "In our tests of HSE06 on 19 crystals without moments, the electronic permittivity was typically 2% from the measured one, and at worst 35% too low."}, "notes": ["The structure's stability wasn't tested in HSE06.", "The remaining notes are on the crystal's structure and ground state.", "The ground state's two gaps alone don't show whether spin–orbit coupling has inverted the bands.", "r²SCAN+rVV10 puts Cu's and Ag's filled d levels too high, so such a compound's gap is typically 0.6 to 1.1 eV too narrow, and can close."], "caution": "Some of these results are doubtful; see the notes after them.", "values": {"electronic_permittivity": null, "refractive_index": null, "principal_refractive_indices": null, "birefringence": null, "reflectance_below_the_gap": null, "electronic_polarisability_Å3_per_formula_unit": null, "electronic_permittivity_tensor": null, "born_charges_e": null}, "structure": {"cell": {"a": 8.445, "b": 8.477, "c": 7.086, "beta": 125.56}, "sites": [["Cu", "4b", 0, 0.2242, 0], ["Cd", "2a", 0.4713, 0, 0.4572], ["Ge", "2a", 0.0076, 0, 0.4664], ["Te", "2a", 0.6253, 0, 0.1921], ["Te", "4b", 0.1309, 0.2377, 0.7524], ["S", "2a", 0.0962, 0, 0.2144]], "relaxed_in": "r²SCAN+rVV10", "starting_structure": "a calculated one from the Open Quantum Materials Database"}, "ground_state": {"method": "r²SCAN+rVV10", "program": "dft", "energy_above_hull_meV_per_atom": 34, "magnetic_order": "none"}, "notes_on_the_results": {"notes": ["The numbers that follow are only as calculated, and are too unsure to count as results. The response to a field didn't converge with the k-points of our usual mesh, and no finer one was run.", "Electronic permittivity ε∞, with the ions held: 9.17 along b, and from 8.38 to 9.48 in the plane of a and c, with a mean of 9.01. Well below the gap and above the vibrations, the mean gives a refractive index of 3.002, and the birefringence is 0.185.", "Born charges in e, as means over directions: Cu +0.82, Cd +2.40 (principal values +2.03, +2.51 and +2.65), Ge +2.46 (principal values +2.24, +2.40 and +2.74), Te1 −1.42 (principal values −2.06, −1.19 and −1.01), Te2 −1.37 (principal values −2.09, −1.33 and −0.70), S −2.33 (principal values −3.13, −2.17 and −1.69).", "Where the gap without exact exchange is narrow or closed, as it is here, HSE06's electronic permittivity can be far off.", "Spin–orbit coupling may invert the bands, and these values, which leave it out, could then be far off."]}, "run_times": {"this_property": ["HSE06 single point (8 atoms, 36 k-points): 24 s on 16 vCPUs (AMD EPYC).", "HSE06 DFPT permittivity and Born charges with their ground state (8 atoms, 36 k-points): 20 min on 16 vCPUs (AMD EPYC).", "Together these used 5.5 vCPU-hours."]}}